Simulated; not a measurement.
{"formula": "Y3IrB7", "space_group": "Cmcm", "property": "electric field gradients and quadrupole couplings", "method": {"name": "r²SCAN", "program": "dft", "known_error": "These runs use's own PAW data, which differ from the ground state's."}, "notes": ["The gradients are for atoms at rest. Vzz is the tensor's principal value of largest size. A coupling is the size of eQVzz/h, for the isotope's tabulated quadrupole moment Q (Stone, IAEA, INDC(NDS)-0833, 2021). A site's number counts its element's sites in the structure's order.", "Spin–orbit coupling is left out, which can move the gradients at and beside Ir. In our tests it moved some heavy elements' by next to nothing, and Bi's in Bi₂Se₃ by over half."], "structure": {"cell": {"a": 3.492, "b": 15.758, "c": 9.381}, "sites": [["Y", "4c", 0, 0.2473, 0.25], ["Y", "8f", 0, 0.1068, 0.5599], ["Ir", "4c", 0, 0.0534, 0.25], ["B", "4c", 0, 0.4562, 0.25], ["B", "8f", 0, 0.2729, 0.534], ["B", "8f", 0, 0.3676, 0.6518], ["B", "8f", 0, 0.4794, 0.5969]], "relaxed_in": "r²SCAN", "starting_structure": "a calculated one from the Alexandria database"}, "values": {"sites": {"Y1": {"Vzz_1e21_V_per_m2": 7.52, "asymmetry": 0.12}, "Y2": {"Vzz_1e21_V_per_m2": 2.89, "asymmetry": 0.2}, "Ir": {"Vzz_1e21_V_per_m2": 2.91, "asymmetry": 0.8, "Vzz_axis": "along c", "isotope": "191Ir", "quadrupole_coupling_size_MHz": 57.4, "highest_NQR_line_MHz": 31.6}, "B1": {"Vzz_1e21_V_per_m2": 1.17, "asymmetry": 0.75, "isotope": "11B", "quadrupole_coupling_size_MHz": 1.15, "highest_NQR_line_MHz": 0.625}, "B2": {"Vzz_1e21_V_per_m2": 0.46, "asymmetry": 0.72, "isotope": "11B", "quadrupole_coupling_size_MHz": 0.455, "highest_NQR_line_MHz": 0.247}, "B3": {"Vzz_1e21_V_per_m2": 0.84, "asymmetry": 0.2, "isotope": "11B", "quadrupole_coupling_size_MHz": 0.826, "highest_NQR_line_MHz": 0.416}, "B4": {"Vzz_1e21_V_per_m2": -0.9, "asymmetry": 0.75, "isotope": "11B", "quadrupole_coupling_size_MHz": 0.887, "highest_NQR_line_MHz": 0.483}}}, "ground_state": {"method": "r²SCAN", "program": "dft", "energy_above_hull_meV_per_atom": 53, "magnetic_order": "none"}, "notes_on_the_results": {"notes": ["By Löwdin's projections in the DFT code, Ir's d orbitals hold 7.61 electrons, and dxy + dx²−y² − (dxz + dyz)/2 − dz² is −0.06, with z along the axis of Vzz. These counts move charge from anions to cations, so they compare only between sites with like neighbours, and to about 0.03 electron. A positive imbalance makes Vzz more positive, but uneven p orbitals, which aren't counted, often outweigh it.", "The gradient at Ir is less sure than the known error says.", "At Y1, Y2, B1, B2, B3 and B4, a coarser mesh of k-points may change the gradient by up to a quarter, or by 0.04 × 10²¹ V/m² where it is small."]}, "run_times": {"this_property": ["r²SCAN single point with electric field gradients (22 atoms, 800 k-points): 3.1 min on 4 vCPUs (Intel Xeon).", "r²SCAN single point with electric field gradients on a coarser k-mesh as a check (22 atoms, 432 k-points): 55 s on 4 vCPUs (Intel Xeon).", "r²SCAN single point (22 atoms, 432 k-points): 18 s on 16 vCPUs (AMD EPYC).", "Together these used 21 vCPU-minutes."]}}